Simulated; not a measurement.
{"formula": "Sr2NiSi3", "space_group": "Fmmm", "property": "plasma frequency and Fermi velocity", "method": {"name": "r²SCAN", "program": "The DFT code and BoltzTraP2 26.3.1", "known_error": "In our tests on 28 metals, its plasma frequencies missed the measured ones by 13% in the median and were mostly too high, most of all in the magnets Fe and FeSn, at 1.7 and 2.6 times the measured."}, "notes": ["BoltzTraP2 interpolated the bands from 2533 irreducible k-points. The sums over the Fermi surface are at 300 K, without spin–orbit coupling. The plasma frequency is Drude's, unscreened. All electrons are taken to have one mean free path λ, which isn't calculated. Correlations that make electrons heavier are left out."], "values": {"plasma_frequency_eV": 3.1, "rms_fermi_velocity_1e5_m_per_s": 4.46, "resistivity_times_mean_free_path_1e-16_ohm_m2": 24.1, "lowest_plasma_frequency_eV": 1.73, "highest_plasma_frequency_eV": 3.79, "resistivity_times_mean_free_path_along_best_axis_1e-16_ohm_m2": 16.9, "resistivity_times_mean_free_path_along_worst_axis_1e-16_ohm_m2": 57.2}, "structure": {"cell": {"a": 8.104, "b": 9.363, "c": 14.048}, "sites": [["Sr", "8f", 0.25, 0.25, 0.25], ["Sr", "8h", 0, 0.2485, 0], ["Ni", "8i", 0, 0, 0.3331], ["Si", "8i", 0, 0, 0.1721], ["Si", "16n", 0.2411, 0, 0.4139]], "relaxed_in": "r²SCAN", "starting_structure": "a calculated one from the Alexandria database"}, "ground_state": {"method": "r²SCAN", "program": "dft", "energy_above_hull_meV_per_atom": 5, "magnetic_order": "none"}, "notes_on_the_results": {"notes": ["The plasma frequency is 3.79 eV along c, 3.38 along a and 1.73 along b, with a root mean square of 3.10. On their own k-mesh, these sums have 0.41 states per eV and atom at the Fermi level.", "The resistivity times λ is 16.9 × 10⁻¹⁶ Ω m² along c, 20.9 along a and 57.2 along b, with a harmonic mean of 24.1."]}, "run_times": {"this_property": ["r²SCAN single point with band energies, 10 runs (12 atoms, 189 k-points): from 10 s (bands at 62 k-points) to 48 s (bands at 1,267 k-points) on 16 vCPUs (AMD EPYC), summing to 4.5 min.", "BoltzTraP2, band interpolation and Boltzmann transport, 5 runs (12 atoms, 6 bands): from 2 s (62 irreducible k-points) to 41 s (2,533 irreducible k-points) on 4 vCPUs (AMD EPYC), summing to 57 s.", "Together these used 75 vCPU-minutes."]}}